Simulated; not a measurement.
{"formula": "Hg3ZrSe2F6", "space_group": "P-3m1", "property": "refractive index and optical absorption", "method": {"name": "r²SCAN by independent particles, moved to HSE06's gap, without excitons, local fields, phonons or spin–orbit coupling", "program": "dft", "known_error": "In our tests on 54 crystals with direct gaps over 1.2 eV, it missed the refractive index measured below the gap by 3% on average, while Abbe numbers were about a quarter too high, and absorption near the edge was often only half the measured."}, "notes": ["Coordinates of k are in the reciprocal axes of the conventional cell.", "The remaining notes are on the crystal's structure and ground state.", "The gap of a halide in r²SCAN is typically 25 to 35% too narrow, by our tests."], "structure": {"cell": {"a": 7.31, "c": 5.039}, "sites": [["Hg", "3e", 0.5, 0, 0], ["Zr", "1b", 0, 0, 0.5], ["Se", "2d", "1/3", "2/3", 0.2673], ["F", "6i", 0.1321, 0.8679, 0.7252]], "relaxed_in": "r²SCAN", "starting_structure": "a guess, made by putting other elements into another crystal's structure, and relaxing or resizing it with learned potentials"}, "values": {"refractive_index_at_long_wavelengths": 2.02, "electronic_permittivity": 4.1, "refractive_index_at_589_nm": 2.09, "refractive_index_at_589_nm_by_polarisation": {"across c": 2.13, "along c": 2.02}, "birefringence_at_long_wavelengths": 0.096, "birefringence_at_589_nm": 0.108, "abbe_number": 20, "onset_of_direct_absorption_at_1_per_μm_eV": 4.85, "onset_above_band_gap_eV": 0.4, "onset_of_direct_absorption_at_10_per_μm_eV": 4.99, "direct_absorption_at_589_nm_per_μm": 0, "efficiency_of_an_ideal_solar_cell_0.5_μm_thick_by_direct_absorption_percent": 0.0}, "ground_state": {"method": "r²SCAN", "program": "dft", "energy_above_hull_meV_per_atom": 0, "magnetic_order": "none"}, "notes_on_the_results": {"notes": ["Every transition is moved up by 0.71 eV, which makes the least direct gap 4.85 eV, as in HSE06. The band gap in HSE06 is 4.46 eV, and without phonons nothing is absorbed between the two.", "The transition across r²SCAN's least direct gap, at a point near k = (0.15, 0.04, 0), is allowed: its Kane energy 2|p|²/m is 1.22 eV, as a mean over polarisations (1.8 across c and 0.04 along c). Another strong transition lies only 0.13 eV higher, and isn't counted.", "Up to 12 eV, the mean ε₂, smoothed by 0.1 eV, has peaks of 13 at 5.5 eV and 4.3 at 9.1 eV.", "The onsets share the error of HSE06's gap. In our tests on crystals other than halides to which it gave 4 to 6 eV, HSE06 missed 14 measured band gaps by 0.4 eV on average, nearly always too narrow, and 28 edges of absorption by as much, either way."]}, "run_times": {"this_property": ["HSE06 single point with band energies (12 atoms, 36 k-points, bands at 3 k-points): 27 s on 16 vCPUs (AMD EPYC).", "r²SCAN single point with independent-particle optics (12 atoms, 72 k-points, 124 bands, k·p interpolation between the k-points): 48 s on 4 vCPUs (Intel Xeon).", "r²SCAN single point with independent-particle optics (12 atoms, 72 k-points, 1 k-point for the optics, 30 empty bands): 10 s on 4 vCPUs (AMD EPYC).", "Together these used 11 vCPU-minutes."]}}